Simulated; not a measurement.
{"formula": "CoRuIr2", "space_group": "I4/mmm", "property": "magnetic ground state among collinear orders", "method": {"name": "r²SCAN", "program": "dft", "known_error": "On metals of V to Ni other than oxides and halides in our tests, it told rightly whether a magnet has a net moment or is an antiferromagnet in 82 of 96, made strong magnets' net moments 14% too large on average, and gave moments to 13 of 22 that have no magnetic order. Its competing phases and elements may have used any of our builds. Put on one zero, their energies agreed within 0.13 meV per atom in nine of ten, but about one magnetic run in fifty ended in another state."}, "notes": ["The moments are spins alone, and a site's is that within a sphere whose radius is about 0.4 of its atom's shortest bond.", "The values with spin–orbit coupling rest on a further run, with no atom moved and the spins started along c. All the others leave it out.", "Moments that are too large can reverse the polarisation's sign, as they do in iron.", "r²SCAN puts the magnetic metals Cr, Fe and Co too low in energy beside many of their compounds, so one that has been made can seem unstable, most of all where that element is among its competing phases.", "In our tests r²SCAN made most magnetic metals' net moments too large, a few by over half. A weak moment can be several times too large, and even a large one may not be real."], "caution": "Some of these results are doubtful; see the notes after them.", "values": {"magnetic_order": "ferromagnetic", "kind_of_order_is_decided_in_this_method": true, "net_moment_μB_per_formula_unit": 2.28, "magnetisation_T": 0.5, "site_moments_μB": {"Co": 1.87, "Ru": 0.19, "Ir": 0.18}, "spin_polarisation_at_fermi_level_percent": -2, "with_spin_orbit": {"sizes_of_spin_moments_μB": {"Co": 1.86, "Ru": 0.21, "Ir": 0.17}, "net_spin_moment_μB_per_formula_unit": 2.28}, "without_it_on_the_same_k_points": {"sizes_of_spin_moments_μB": {"Co": 1.87, "Ru": 0.18, "Ir": 0.18}, "net_spin_moment_μB_per_formula_unit": 2.27}, "list_of_orders": [{"order": "spins opposed in half of the Co–Co pairs at 3.76 Å, half at 4.62 Å and half at 5.31 Å", "energy_meV_per_magnetic_atom": -4.9}, {"order": "parallel spins", "energy_meV_per_magnetic_atom": 0}, {"order": "spins opposed in half of the Co–Co pairs at 3.76 Å, half at 4.62 Å and all at 5.31 Å", "energy_meV_per_magnetic_atom": 0.2}, {"order": "spins opposed in half of the Co–Co pairs at 3.76 Å, 1/4 at 4.62 Å and half at 5.31 Å", "energy_meV_per_magnetic_atom": 11.8}, {"order": "spins opposed in all of the Co–Co pairs at 3.76 Å, half at 4.62 Å and none at 5.31 Å", "energy_meV_per_magnetic_atom": 33}]}, "structure": {"cell": {"a": 3.755, "c": 7.547}, "sites": [["Co", "2a", 0, 0, 0], ["Ru", "2b", 0, 0, 0.5], ["Ir", "4d", 0, 0.5, 0.25]], "relaxed_in": "r²SCAN", "starting_structure": "a calculated one from the Alexandria database"}, "ground_state": {"method": "r²SCAN", "program": "dft", "energy_above_hull_meV_per_atom": 83}, "notes_on_the_results": {"notes": ["By their coarse meshes of k-points, the list's energies can be several meV off.", "The polarisation is averaged over about 0.1 eV, and is negative since it favours the minority spin.", "This is the lowest state found from eight collinear starts. The list's distances and energies, per Co, are from rougher runs with fewer k-points, on the structure relaxed from parallel spins. With the two compared states relaxed and with the full k-points, the best other state of short period (spins opposed in half of the pairs at 3.76 Å, half at 4.62 Å and all at 5.31 Å) lies 6.1 meV per Co higher. An order that turns over less often, as with two layers up and two down, or unevenly, as with one spin in four, lies closer to parallel spins, at +5.0 meV per Co with the full k-points, but isn't counted as the best other state. The list leaves out further states, from +43 up.", "By our own fit to the orders' energies, the couplings compete. So a non-collinear order, which this search leaves out, is likely to be lower."]}}